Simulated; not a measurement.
{"formula": "ZnIr2Te4", "space_group": "Fd-3m", "property": "band gap", "method": {"name": "HSE06, without phonons or spin–orbit coupling, but for the values that name the coupling", "program": "dft", "known_error": "In our tests on nine compounds of Pd, Pt or Ir without moments, none an oxide, fluoride or chloride, HSE06 missed the measured gap by 0.3 eV on average, either way."}, "notes": ["In our tests on eight semiconductors of Ru or Ir, HSE06's gaps were 0.3 eV wider than measured on average, and r²SCAN's were the nearer in six.", "HSE06's band edges were sought on its k-mesh, at points where the ground state's bands lie at or near their edges, and where its own levels pointed to a narrower gap. So a place that symmetry doesn't fix is usually taken from those bands, and is only rough.", "The change that spin–orbit coupling makes to the gap is from HSE06 made self-consistent with it.", "Coordinates of k are in the reciprocal axes of the conventional cell."], "values": {"band_gap_eV": 1.04, "gap_type": "indirect", "valence_top_at": "Γ", "conduction_bottom_at": "near k = (1, 0.14, 0.14)", "least_direct_gap_eV": 1.4, "least_direct_gap_at": "near k = (0.76, 0, 0)", "band_gap_with_spin_orbit_eV": 0.69, "least_direct_gap_with_spin_orbit_eV": 1.12}, "structure": {"origin_choice": 2, "cell": {"a": 11.193}, "sites": [["Zn", "8a", 0.125, 0.125, 0.125], ["Ir", "16d", 0.5, 0.5, 0.5], ["Te", "32e", 0.2634, 0.2634, 0.2634]], "relaxed_in": "r²SCAN+rVV10", "starting_structure": "a calculated one from the Open Quantum Materials Database"}, "ground_state": {"method": "r²SCAN+rVV10", "program": "dft", "energy_above_hull_meV_per_atom": 48, "band_gap_eV": 0.65, "band_gap_with_spin_orbit_eV": 0.34, "magnetic_order": "none"}, "run_times": {"this_property": ["HSE06 single point with band energies, 2 runs (14 atoms): 24 s (16 k-points, bands at 3 k-points) and 44 s (4×4×4 k-mesh, bands at 4 k-points) on 16 vCPUs (AMD EPYC).", "HSE06 single point (14 atoms, 4×4×4 k-mesh): 38 s on 16 vCPUs (AMD EPYC).", "HSE06+SOC single point with band energies (14 atoms, 16 k-points, bands at 3 k-points): 67 s on 32 vCPUs (AMD EPYC).", "Together these used 64 vCPU-minutes."]}}